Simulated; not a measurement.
{"formula": "Sr10Mg2Fe3Mo5O30", "space_group": "P-1", "property": "orbital make-up of the electronic states", "method": {"name": "r²SCAN+U (U = 2.5 eV on Fe and 2.7 eV on Mo), with Löwdin's projections of the states", "program": "our DFT code", "known_error": "In our tests on eleven compounds of Cr to Ni, VASP's U, which acts on other orbitals than our DFT code's, gave the d states 1 to 9 points more of the valence edge, in one made the lowest empty state another band's, and moved the d states' centre up by up to 0.4 eV and the anion's p down by up to 0.6 in the five where those were compared, while another choice of orbitals often changes a share by 10 to 60% of itself."}, "notes": ["Our DFT code projects the states on free atoms' orbitals, made orthogonal by Löwdin's method, and our own script averages over energy, so counts and shares are approximate.", "A shell's centre is the mean energy of the middle 80% of its filled states, over all its element's atoms, and its marks are the means around their 10% and 90% points. Its count includes its share of the bonds, so a formally empty shell has one too.", "What a shell has below the lowest energy that is counted, as in the 2s bands of N, O and F, is left out, so its count can be short.", "Energies are from the valence-band top, and states are counted down to −12 eV. A shell may have gaps between its marks, so its centre is a mean and needn't be a level. Weight in a distant band can pull a mark far out, and the centre too.", "The U lowers the filled states of the shell that it acts on and raises the empty ones, so these figures depend on its size.", "The shares of the highest filled and the lowest empty state are means over any states that are degenerate with them. Those within 0.3 eV can differ, since a flatter band nearby can outweigh that state.", "The rest of the states lies in shells that aren't named, such as most elements' outer s, or in no orbital, as between the atoms. Most metals' empty p shells aren't projected on, so their neighbours' counts and shares take in part of that weight.", "The empty d shell of Sr is projected on for the shares, and not for the counts.", "The d shell of Sr is wide enough to take in part of the neighbours' states, so its weight in the filled states can be too high.", "The remaining notes are on the crystal's structure and ground state.", "The crystal's structure is within 0.1 Å of space group C2/m.", "The gap in r²SCAN+U may be too narrow, but a U on Mo or W can also open a gap in a crystal that is really a metal.", "r²SCAN+U can choose the wrong magnetic order, or give one to a crystal that really has none."], "caution": "The crystal's structure or ground state is in some doubt; see the notes after the results.", "structure": {"cell": {"a": 8.002, "b": 9.656, "c": 9.638, "alpha": 79.91, "beta": 65.49, "gamma": 65.61}, "sites": [["Sr", "2i", 0.0497, 0.0961, 0.3036], ["Sr", "2i", 0.1495, 0.298, 0.8979], ["Sr", "2i", 0.247, 0.5007, 0.4994], ["Sr", "2i", 0.3457, 0.703, 0.1032], ["Sr", "2i", 0.451, 0.9022, 0.6968], ["Mg", "2i", 0.2022, 0.3978, 0.1979], ["Fe", "1a", 0, 0, 0], ["Fe", "2i", 0.3999, 0.8046, 0.3998], ["Mo", "1d", 0.5, 0, 0], ["Mo", "2i", 0.0975, 0.2054, 0.5999], ["Mo", "2i", 0.3007, 0.5988, 0.7999], ["O", "2i", 0.0567, 0.6144, 0.2717], ["O", "2i", 0.0573, 0.6035, 0.8043], ["O", "2i", 0.0767, 0.0766, 0.7801], ["O", "2i", 0.1276, 0.32, 0.419], ["O", "2i", 0.1539, 0.795, 0.396], ["O", "2i", 0.1471, 0.7817, 0.9259], ["O", "2i", 0.255, 1.0133, 0.4737], ["O", "2i", 0.247, -0.0015, 0.0046], ["O", "2i", 0.2783, 0.4737, 0.9753], ["O", "2i", 0.3229, 0.7267, 0.6201], ["O", "2i", 0.3482, 0.2075, 0.5963], ["O", "2i", 0.3513, 0.1753, 0.1239], ["O", "2i", 0.4518, 0.4255, 0.6709], ["O", "2i", 0.4636, 0.3938, 0.2015], ["O", "2i", 0.4791, 0.8668, 0.1847]], "relaxed_in": "r²SCAN+U (U = 2.5 eV on Fe and 2.7 eV on Mo)", "starting_structure": "a calculated one from the Materials Project"}, "values": {"filled_shells": {"Fe 3d": {"electrons_per_atom": 5.7, "centre_eV": -6.91, "lower_mark_eV": -8.2, "upper_mark_eV": -2.9}, "Mo 4d": {"electrons_per_atom": 3.4, "centre_eV": -5.69, "lower_mark_eV": -6.9, "upper_mark_eV": -2.4}, "O 2p": {"electrons_per_atom": 5.1, "centre_eV": -3.92, "lower_mark_eV": -6.4, "upper_mark_eV": -2.2}}, "shares_within_0.3_eV_of_the_valence_band_top_percent": {"Mo 4d": 47, "O 2p": 45, "Sr 4d": 4, "the rest": 4}, "shares_within_0.3_eV_of_the_conduction_band_bottom_percent": {"Mo 4d": 43, "Fe 3d": 31, "O 2p": 19, "Sr 4d": 3, "the rest": 3}, "shares_of_the_highest_filled_state_percent": {"O 2p": 47, "Mo 4d": 46, "Sr 4d": 3, "the rest": 4}, "shares_of_the_lowest_empty_state_percent": {"Mo 4d": 47, "Fe 3d": 33, "O 2p": 14, "Sr 4d": 4, "the rest": 3}}, "ground_state": {"method": "r²SCAN+U", "program": "our DFT code", "energy_above_hull_meV_per_atom": 5, "magnetic_order": "antiferromagnetic"}, "notes_on_the_results": {"notes": ["The remaining notes are on the crystal's structure and ground state.", "The crystal's relaxation moved far from the starting structure.", "In its magnetic order, a distortion shifts atoms by up to 0.02 Å, which is averaged out in the structure that is given.", "The electrons with a U may settle in several states, and this is the lowest that a search found in this cell."]}, "run_times": {"this_property": ["Our DFT code, r²SCAN+U single point with density of states, 2 runs (100 atoms, 48 k-points, 180-point k-mesh for the density of states, spin-polarised): 69 to 91 min each on 32 vCPUs.", "Of these, the runs added for the analysis of the shells (methods run: r²SCAN+U) used 48 vCPU-hours.", "Of these, the runs added for the analysis of the band edges (methods run: r²SCAN+U) used 37 vCPU-hours.", "A calculation may also rest on runs that weren't added for it."]}}